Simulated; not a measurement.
{"material": "amorphous Be₀.₉Si₀.₁O₁.₁ on 4H-SiC", "family": "amorphous insulators on GaN and silicon carbide", "design": {"channel": "4H-SiC", "host": "Be", "guest": "Si", "share": 0.1, "nitrogen": 0}, "what": "one periodic stack of amorphous Be₀.₉Si₀.₁O₁.₁ and 4H-SiC(0001), with two interfaces", "formula": "Be59C120H24O83Si126", "method": "Quenched from the melt with the learned potential PET-MAD, and partly relaxed in r²SCAN with the channel's inner planes held. The barriers use this stack's line-up, HSE06 edges for the channel, and dielectric-dependent PBE0 edges for the vibrating glass. The channel is two mirrored halves, whose backs are capped with hydrogen and face each other across a gap.", "check_against_measurements": {"summary": "Barriers for holes were compared with 18 photoemission values from three groups, mostly of simple oxides on GaN. A change of insulator within one group's values was 0.63 eV off, against 1.03 eV for predicting no change, but among the metal oxides alone it was hardly better than predicting no change. Barriers for electrons failed the same check (1.6 eV off, no better than no change), and oxynitrides, the interface's own dipole and the other properties are unchecked.", "properties": {"barrier for holes": {"bar": "missed, with an error in a change of 0.63 eV, where 0.5 was allowed and predicting no change gives 1.03", "least_change_taken_as_resolved": "0.65 eV"}}, "failed": {"barrier for electrons": "an error in a change of 1.63 eV, against a bar of 0.50 and 1.60 for predicting no change"}}, "known_limit": "Against 12 measured cases on GaN and SiC, ten of this method's conduction edges were within about 0.8 eV, as often high as low. MgO's was about 3 eV too low, and that of an oxide of Al and Ti 1.5 eV too high. So a change in the barrier for electrons between insulators was no better than predicting none.", "caveats": ["By our own rule, a cell is partly crystallised if its cations' strongest Bragg peak is over half a perfect crystal's. Glassy ones have 0.15 to 0.4 of it, and some lie between.", "The hybrid's gaps of these glasses can miss those of real films by about 2 eV either way. Silica's is 9.9 eV against a measured 8.9 (Afanas'ev and Stesmans, 2000), and MgO's barriers on GaN are 2.3 eV for holes and 0.1 for electrons, against a measured 1.2 and 2.8 (Supardan and colleagues, 2019)."], "quench_ps": 14.4, "partly_crystallised": false, "strongest_bragg_peak_of_the_cations": 0.144, "barriers_ev": {"electrons": 2.11, "holes": 3.236}, "r2scan_gap_at_one_k_point_ev": 2.178, "largest_force_left_ev_angstrom": 0.042, "structure_from_learned_potential": {"lattice_angstrom": [[9.228, 5.328, 0.0], [-9.228, 5.328, 0.0], [0.0, 0.0, 45.193]], "sites_fractional": [["Si", 0.9949, 0.5071, 0.609], ["Si", 0.1645, 0.8375, 0.6054], ["Si", 0.9997, 0.0076, 0.6067], ["Si", 0.1715, 0.3435, 0.6076], ["Si", 0.3325, 0.6715, 0.6066], ["Si", 0.3336, 0.1679, 0.6083], ["Si", 0.4984, 0.5043, 0.6043], ["Si", 0.665, 0.8365, 0.6036], ["Si", 0.4973, 0.0056, 0.6055], ["Si", 0.6712, 0.3367, 0.6073], ["Si", 0.8286, 0.6695, 0.6044], ["Si", 0.8255, 0.1634, 0.607], ["C", 0.164, 0.6691, 0.5932], ["C", 0.3312, 0.0036, 0.5918], ["C", 0.1695, 0.1736, 0.594], ["C", 0.3331, 0.505, 0.5916], ["C", 0.4983, 0.8387, 0.5925], ["C", 0.5004, 0.3351, 0.5943], ["C", 0.6636, 0.6691, 0.5902], ["C", 0.8327, 0.0033, 0.5919], ["C", 0.6651, 0.1696, 0.5918], ["C", 0.8307, 0.5033, 0.5922], ["C", 0.9974, 0.8375, 0.5928], ["C", 0.9975, 0.3357, 0.5956], ["Si", 0.1658, 0.6666, 0.5512], ["Si", 0.3331, 0.0009, 0.5505], ["Si", 0.1676, 0.1682, 0.5514], ["Si", 0.333, 0.5007, 0.5503], ["Si", 0.4993, 0.8343, 0.5505], ["Si", 0.5, 0.333, 0.5513], ["Si", 0.666, 0.6667, 0.5495], ["Si", 0.8335, 0.0009, 0.5504], ["Si", 0.6665, 0.1673, 0.5505], ["Si", 0.8329, 0.5001, 0.5507], ["Si", 0.9996, 0.8341, 0.5507], ["Si", 0.9995, 0.3339, 0.552], ["C", 0.1667, 0.5, 0.5369], ["C", 0.3333, 0.8333, 0.5369], ["C", 0.1667, 1.0, 0.5369], ["C", 0.3333, 0.3333, 0.5369], ["C", 0.5, 0.6667, 0.5369], ["C", 0.5, 0.1667, 0.5369], ["C", 0.6667, 0.5, 0.5369], ["C", 0.8333, 0.8333, 0.5369], ["C", 0.6667, 1.0, 0.5369], ["C", 0.8333, 0.3333, 0.5369], ["C", 0.0, 0.6667, 0.5369], ["C", 0.0, 0.1667, 0.5369], ["Si", 0.1667, 0.5, 0.4949], ["Si", 0.3333, 0.8333, 0.4949], ["Si", 0.1667, 1.0, 0.4949], ["Si", 0.3333, 0.3333, 0.4949], ["Si", 0.5, 0.6667, 0.4949], ["Si", 0.5, 0.1667, 0.4949], ["Si", 0.6667, 0.5, 0.4949], ["Si", 0.8333, 0.8333, 0.4949], ["Si", 0.6667, 1.0, 0.4949], ["Si", 0.8333, 0.3333, 0.4949], ["Si", 0.0, 0.6667, 0.4949], ["Si", 0.0, 0.1667, 0.4949], ["C", 0.1667, 0.6667, 0.481], ["C", 0.3333, 0.0, 0.481], ["C", 0.1667, 0.1667, 0.481], ["C", 0.3333, 0.5, 0.481], ["C", 0.5, 0.8333, 0.481], ["C", 0.5, 0.3333, 0.481], ["C", 0.6667, 0.6667, 0.481], ["C", 0.8333, 0.0, 0.481], ["C", 0.6667, 0.1667, 0.481], ["C", 0.8333, 0.5, 0.481], ["C", 0.0, 0.8333, 0.481], ["C", 0.0, 0.3333, 0.481], ["Si", 0.1667, 0.6667, 0.4392], ["Si", 0.3333, 0.0, 0.4392], ["Si", 0.1667, 0.1667, 0.4392], ["Si", 0.3333, 0.5, 0.4392], ["Si", 0.5, 0.8333, 0.4392], ["Si", 0.5, 0.3333, 0.4392], ["Si", 0.6667, 0.6667, 0.4392], ["Si", 0.8333, 0.0, 0.4392], ["Si", 0.6667, 0.1667, 0.4392], ["Si", 0.8333, 0.5, 0.4392], ["Si", 0.0, 0.8333, 0.4392], ["Si", 0.0, 0.3333, 0.4392], ["C", 1.0, 0.5, 0.4254], ["C", 0.1667, 0.8333, 0.4254], ["C", 0.0, 0.0, 0.4254], ["C", 0.1667, 0.3333, 0.4254], ["C", 0.3333, 0.6667, 0.4254], ["C", 0.3333, 0.1667, 0.4254], ["C", 0.5, 0.5, 0.4254], ["C", 0.6667, 0.8333, 0.4254], ["C", 0.5, 1.0, 0.4254], ["C", 0.6667, 0.3333, 0.4254], ["C", 0.8333, 0.6667, 0.4254], ["C", 0.8333, 0.1667, 0.4254], ["Si", 1.0, 0.5, 0.3835], ["Si", 0.1667, 0.8333, 0.3835], ["Si", 0.0, 0.0, 0.3835], ["Si", 0.1667, 0.3333, 0.3835], ["Si", 0.3333, 0.6667, 0.3835], ["Si", 0.3333, 0.1667, 0.3835], ["Si", 0.5, 0.5, 0.3835], ["Si", 0.6667, 0.8333, 0.3835], ["Si", 0.5, 1.0, 0.3835], ["Si", 0.6667, 0.3333, 0.3835], ["Si", 0.8333, 0.6667, 0.3835], ["Si", 0.8333, 0.1667, 0.3835], ["C", 0.1667, 0.6667, 0.3696], ["C", 0.3333, 0.0, 0.3696], ["C", 0.1667, 0.1667, 0.3696], ["C", 0.3333, 0.5, 0.3696], ["C", 0.5, 0.8333, 0.3696], ["C", 0.5, 0.3333, 0.3696], ["C", 0.6667, 0.6667, 0.3696], ["C", 0.8333, 0.0, 0.3696], ["C", 0.6667, 0.1667, 0.3696], ["C", 0.8333, 0.5, 0.3696], ["C", 0.0, 0.8333, 0.3696], ["C", 0.0, 0.3333, 0.3696], ["H", 0.1667, 0.6667, 0.3459], ["H", 0.3333, 0.0, 0.3459], ["H", 0.1667, 0.1667, 0.3459], ["H", 0.3333, 0.5, 0.3459], ["H", 0.5, 0.8333, 0.3459], ["H", 0.5, 0.3333, 0.3459], ["H", 0.6667, 0.6667, 0.3459], ["H", 0.8333, 0.0, 0.3459], ["H", 0.6667, 0.1667, 0.3459], ["H", 0.8333, 0.5, 0.3459], ["H", 0.0, 0.8333, 0.3459], ["H", 0.0, 0.3333, 0.3459], ["Si", 0.0014, 0.5025, 0.9999], ["Si", 0.1686, 0.8347, 0.9992], ["Si", 0.0145, 0.0076, 0.9974], ["Si", 0.1758, 0.3351, 0.9998], ["Si", 0.3344, 0.6643, 0.9999], ["Si", 0.3423, 0.1672, 0.9996], ["Si", 0.5032, 0.5035, 0.0011], ["Si", 0.6754, 0.8325, 0.9996], ["Si", 0.5023, 0.9995, 0.0004], ["Si", 0.6726, 0.3355, 0.0008], ["Si", 0.8333, 0.6657, 0.0017], ["Si", 0.8348, 0.1605, 0.9979], ["C", 0.1693, 0.6678, 0.0133], ["C", 0.3361, 0.9994, 0.0145], ["C", 0.1748, 0.1692, 0.0136], ["C", 0.3361, 0.5007, 0.015], ["C", 0.5052, 0.8325, 0.0126], ["C", 0.5053, 0.3361, 0.0136], ["C", 0.6693, 0.6672, 0.0149], ["C", 0.8419, 0.9998, 0.013], ["C", 0.671, 0.1672, 0.0135], ["C", 0.8367, 0.5014, 0.0153], ["C", 0.0013, 0.8354, 0.0129], ["C", 0.0033, 0.3329, 0.0114], ["Si", 0.1671, 0.667, 0.0554], ["Si", 0.3336, 0.9999, 0.0557], ["Si", 0.1677, 0.1667, 0.0554], ["Si", 0.3335, 0.4999, 0.0561], ["Si", 0.5009, 0.8332, 0.0552], ["Si", 0.5006, 0.3335, 0.0556], ["Si", 0.6671, 0.6671, 0.0563], ["Si", 0.8354, 1.0, 0.0551], ["Si", 0.6676, 0.1668, 0.0554], ["Si", 0.8339, 0.5002, 0.0564], ["Si", 0.0001, 0.8344, 0.0552], ["Si", 0.0003, 0.333, 0.0548], ["C", 0.1667, 0.5, 0.0695], ["C", 0.3333, 0.8333, 0.0695], ["C", 0.1667, 1.0, 0.0695], ["C", 0.3333, 0.3333, 0.0695], ["C", 0.5, 0.6667, 0.0695], ["C", 0.5, 0.1667, 0.0695], ["C", 0.6667, 0.5, 0.0695], ["C", 0.8333, 0.8333, 0.0695], ["C", 0.6667, 1.0, 0.0695], ["C", 0.8333, 0.3333, 0.0695], ["C", 0.0, 0.6667, 0.0695], ["C", 0.0, 0.1667, 0.0695], ["Si", 0.1667, 0.5, 0.1114], ["Si", 0.3333, 0.8333, 0.1114], ["Si", 0.1667, 1.0, 0.1114], ["Si", 0.3333, 0.3333, 0.1114], ["Si", 0.5, 0.6667, 0.1114], ["Si", 0.5, 0.1667, 0.1114], ["Si", 0.6667, 0.5, 0.1114], ["Si", 0.8333, 0.8333, 0.1114], ["Si", 0.6667, 1.0, 0.1114], ["Si", 0.8333, 0.3333, 0.1114], ["Si", 0.0, 0.6667, 0.1114], ["Si", 0.0, 0.1667, 0.1114], ["C", 0.1667, 0.6667, 0.1254], ["C", 0.3333, 0.0, 0.1254], ["C", 0.1667, 0.1667, 0.1254], ["C", 0.3333, 0.5, 0.1254], ["C", 0.5, 0.8333, 0.1254], ["C", 0.5, 0.3333, 0.1254], ["C", 0.6667, 0.6667, 0.1254], ["C", 0.8333, 0.0, 0.1254], ["C", 0.6667, 0.1667, 0.1254], ["C", 0.8333, 0.5, 0.1254], ["C", 0.0, 0.8333, 0.1254], ["C", 0.0, 0.3333, 0.1254], ["Si", 0.1667, 0.6667, 0.1672], ["Si", 0.3333, 0.0, 0.1672], ["Si", 0.1667, 0.1667, 0.1672], ["Si", 0.3333, 0.5, 0.1672], ["Si", 0.5, 0.8333, 0.1672], ["Si", 0.5, 0.3333, 0.1672], ["Si", 0.6667, 0.6667, 0.1672], ["Si", 0.8333, 0.0, 0.1672], ["Si", 0.6667, 0.1667, 0.1672], ["Si", 0.8333, 0.5, 0.1672], ["Si", 0.0, 0.8333, 0.1672], ["Si", 0.0, 0.3333, 0.1672], ["C", 1.0, 0.5, 0.1809], ["C", 0.1667, 0.8333, 0.1809], ["C", 0.0, 0.0, 0.1809], ["C", 0.1667, 0.3333, 0.1809], ["C", 0.3333, 0.6667, 0.1809], ["C", 0.3333, 0.1667, 0.1809], ["C", 0.5, 0.5, 0.1809], ["C", 0.6667, 0.8333, 0.1809], ["C", 0.5, 1.0, 0.1809], ["C", 0.6667, 0.3333, 0.1809], ["C", 0.8333, 0.6667, 0.1809], ["C", 0.8333, 0.1667, 0.1809], ["Si", 1.0, 0.5, 0.2229], ["Si", 0.1667, 0.8333, 0.2229], ["Si", 0.0, 0.0, 0.2229], ["Si", 0.1667, 0.3333, 0.2229], ["Si", 0.3333, 0.6667, 0.2229], ["Si", 0.3333, 0.1667, 0.2229], ["Si", 0.5, 0.5, 0.2229], ["Si", 0.6667, 0.8333, 0.2229], ["Si", 0.5, 1.0, 0.2229], ["Si", 0.6667, 0.3333, 0.2229], ["Si", 0.8333, 0.6667, 0.2229], ["Si", 0.8333, 0.1667, 0.2229], ["C", 0.1667, 0.6667, 0.2368], ["C", 0.3333, 0.0, 0.2368], ["C", 0.1667, 0.1667, 0.2368], ["C", 0.3333, 0.5, 0.2368], ["C", 0.5, 0.8333, 0.2368], ["C", 0.5, 0.3333, 0.2368], ["C", 0.6667, 0.6667, 0.2368], ["C", 0.8333, 0.0, 0.2368], ["C", 0.6667, 0.1667, 0.2368], ["C", 0.8333, 0.5, 0.2368], ["C", 0.0, 0.8333, 0.2368], ["C", 0.0, 0.3333, 0.2368], ["H", 0.1667, 0.6667, 0.2605], ["H", 0.3333, 0.0, 0.2605], ["H", 0.1667, 0.1667, 0.2605], ["H", 0.3333, 0.5, 0.2605], ["H", 0.5, 0.8333, 0.2605], ["H", 0.5, 0.3333, 0.2605], ["H", 0.6667, 0.6667, 0.2605], ["H", 0.8333, 0.0, 0.2605], ["H", 0.6667, 0.1667, 0.2605], ["H", 0.8333, 0.5, 0.2605], ["H", 0.0, 0.8333, 0.2605], ["H", 0.0, 0.3333, 0.2605], ["Be", 0.9288, 0.0893, 0.7546], ["Si", 0.5082, 0.361, 0.8612], ["O", 0.6231, 0.8385, 0.8683], ["Be", 0.3277, 0.9031, 0.8394], ["Be", 0.2807, 0.1337, 0.9011], ["Be", 0.0399, 0.3906, 0.7053], ["O", 0.2808, 0.1643, 0.7607], ["Be", 0.5186, 0.5396, 0.7511], ["Be", 0.3468, 0.4988, 0.9515], ["O", 0.6539, 0.6896, 0.6876], ["Be", 0.8107, 0.4695, 0.8458], ["Be", 0.3337, 0.6754, 0.9303], ["O", 0.4483, 0.6582, 0.8236], ["O", 0.7024, 0.3014, 0.7313], ["Be", 0.1207, 0.8639, 0.6727], ["O", 0.7996, 0.7819, 0.7301], ["Be", 0.7545, 0.0599, 0.673], ["O", 0.964, 0.2023, 0.8212], ["Be", 0.4968, 0.9544, 0.9292], ["O", 0.1577, 0.8414, 0.9641], ["Be", 0.7255, 0.5429, 0.8996], ["O", 0.8224, 0.9809, 0.6891], ["Be", 0.7195, 0.619, 0.7102], ["Be", 0.2871, 0.6308, 0.8249], ["O", 0.9998, 0.0276, 0.6421], ["Be", 0.9833, 0.3241, 0.7566], ["Be", 0.311, 0.5384, 0.66], ["O", 0.3436, 0.9442, 0.8711], ["O", 0.5166, 0.8964, 0.7749], ["O", 0.6948, 0.69, 0.825], ["O", 0.6901, 0.3539, 0.9642], ["Be", 0.0854, 0.6299, 0.8162], ["Be", 0.9866, 0.1931, 0.8572], ["O", 0.2001, 0.9769, 0.9136], ["O", 0.4228, 0.2104, 0.8797], ["Be", 0.695, 0.8287, 0.7083], ["O", 0.5592, 0.2269, 0.7784], ["O", 0.9195, 0.6108, 0.828], ["Be", 0.2786, 0.8983, 0.7207], ["Be", 0.1509, 0.3483, 0.8259], ["Si", 0.2437, 0.2998, 0.7717], ["Be", 0.2861, 0.8979, 0.9027], ["O", 0.6662, 0.8196, 0.6399], ["Be", 0.56, 0.6429, 0.8051], ["O", 0.8691, 0.174, 0.7327], ["O", 0.5952, 0.4956, 0.7297], ["Be", 0.6557, 0.654, 0.9486], ["O", 0.8222, 0.1264, 0.9629], ["O", 0.337, 0.6671, 0.6421], ["Be", 0.9616, 0.8775, 0.7186], ["O", 0.7579, 0.5071, 0.6915], ["O", 0.269, 0.9382, 0.6886], ["O", 0.4924, 0.025, 0.6422], ["O", 0.0148, 0.0402, 0.7303], ["Be", 0.3926, 0.7023, 0.7118], ["O", 0.0709, 0.2358, 0.7657], ["Be", 0.5364, 0.9925, 0.8022], ["Be", 0.1597, 0.6169, 0.7485], ["O", 0.2076, 0.3412, 0.9635], ["Be", 0.5908, 0.7341, 0.8447], ["O", 0.6655, 0.1217, 0.6897], ["Be", 0.8355, 0.6838, 0.8162], ["Be", 0.6434, 0.1631, 0.6553], ["O", 0.5051, 0.5278, 0.9649], ["Be", 0.6189, 0.3824, 0.7114], ["O", 0.0611, 0.0361, 0.9605], ["O", 0.3474, 0.4326, 0.7478], ["O", 0.9318, 0.6107, 0.7352], ["O", 0.973, 0.5194, 0.6438], ["Be", 0.1465, 0.0418, 0.7452], ["O", 0.3339, 0.5553, 0.6949], ["O", 0.4309, 0.4513, 0.8741], ["O", 0.5007, 0.008, 0.9647], ["O", 0.977, 0.5115, 0.9641], ["Si", 0.007, 0.7231, 0.7611], ["O", 0.6306, 0.1, 0.8706], ["Be", 0.3342, 0.425, 0.7115], ["O", 0.6521, 0.9659, 0.9187], ["Be", 0.6288, 0.8546, 0.7696], ["O", 0.4321, 0.0276, 0.7353], ["O", 0.2923, 0.7514, 0.73], ["O", 0.1794, 0.8626, 0.6411], ["O", 0.3502, 0.8134, 0.9196], ["Be", 0.3857, 0.236, 0.6763], ["O", 0.9878, 0.8607, 0.6857], ["O", 0.5116, 0.527, 0.6413], ["O", 0.8368, 0.5214, 0.9158], ["O", 0.2066, 0.3762, 0.6437], ["Be", 0.4911, 0.1939, 0.8106], ["O", 0.5034, 0.2412, 0.6954], ["O", 0.6899, 0.3242, 0.6437], ["O", 0.5063, 0.3229, 0.8271], ["O", 0.0466, 0.2603, 0.691], ["Be", 0.9351, 0.3465, 0.813], ["O", 0.2998, 0.2989, 0.6901], ["Be", 0.8375, 0.4475, 0.6652], ["O", 0.324, 0.634, 0.9644], ["O", 0.3574, 0.55, 0.9179], ["Be", 0.7152, 0.1725, 0.8421], ["O", 0.0909, 0.4612, 0.7368], ["Be", 0.7862, 0.7865, 0.7652], ["Be", 0.143, 0.9506, 0.9453], ["Be", 0.17, 0.2809, 0.672], ["Be", 0.7182, 0.291, 0.7667], ["Si", 0.6581, 0.672, 0.6529], ["Be", 0.2557, 0.3477, 0.8856], ["Be", 0.4801, 0.0903, 0.8828], ["Si", 0.6956, 0.9958, 0.8833], ["Be", 0.3358, 0.992, 0.656], ["Be", 0.8552, 0.4827, 0.7146], ["O", 0.2238, 0.2352, 0.9116], ["O", 0.1137, 0.88, 0.7419], ["Be", 0.7366, 0.9808, 0.9471], ["Be", 0.4613, 0.1193, 0.9484], ["O", 0.3394, 0.1525, 0.6451], ["O", 0.7808, 0.1339, 0.6425], ["O", 0.2396, 0.7435, 0.8288], ["O", 0.6854, 0.4652, 0.8682], ["Be", 0.7892, 0.2404, 0.7127], ["O", 0.117, 0.4853, 0.8176], ["O", 0.8012, 0.6694, 0.6406], ["Be", 0.4878, 0.5581, 0.9016], ["O", 0.3578, 0.1649, 0.9636], ["Be", 0.8282, 0.0752, 0.8056], ["O", 0.9021, 0.3907, 0.6946], ["O", 0.1082, 0.672, 0.7774], ["O", 0.8045, 0.6369, 0.9646], ["O", 0.6409, 0.6106, 0.9145], ["O", 0.8048, 0.9588, 0.7756], ["Si", 0.8309, 0.5017, 0.9502], ["O", 0.8702, 0.3261, 0.7792], ["Be", 0.9283, 0.9455, 0.6695], ["O", 0.5505, 0.8229, 0.7217], ["O", 0.2729, 0.3506, 0.8047], ["O", 0.896, 0.7497, 0.7822], ["O", 0.4864, 0.0883, 0.9174], ["Be", 0.4268, 0.1408, 0.7589], ["Be", 0.4609, 0.8866, 0.7433], ["Be", 0.9494, 0.1234, 0.7091], ["O", 0.1468, 0.3122, 0.8605], ["Be", 0.5503, 0.1437, 0.711], ["O", 0.8164, 0.3346, 0.8367], ["O", 0.6906, 0.8235, 0.9627], ["O", 0.4244, 0.0279, 0.8159], ["Be", 0.1692, 0.2022, 0.9439], ["O", 0.6877, 0.0613, 0.8163], ["O", 0.6019, 0.6846, 0.7711], ["O", 0.8663, 0.09, 0.8769]]}, "structure_after_r2scan": {"lattice_angstrom": [[9.228, 5.328, 0.0], [-9.228, 5.328, 0.0], [0.0, 0.0, 45.193]], "sites_fractional": [["Si", 0.9936, 0.5047, 0.6092], ["Si", 0.1629, 0.8345, 0.6051], ["Si", 0.9985, 0.0052, 0.607], ["Si", 0.169, 0.3405, 0.6076], ["Si", 0.3307, 0.6683, 0.6068], ["Si", 0.3322, 0.166, 0.6081], ["Si", 0.4965, 0.5007, 0.6042], ["Si", 0.6633, 0.8332, 0.604], ["Si", 0.4953, 0.0021, 0.6053], ["Si", 0.6695, 0.3337, 0.6073], ["Si", 0.8276, 0.6668, 0.6045], ["Si", 0.8234, 0.16, 0.6075], ["C", 0.1628, 0.6667, 0.5932], ["C", 0.3297, 0.0014, 0.5918], ["C", 0.1678, 0.1712, 0.5941], ["C", 0.3313, 0.5022, 0.5917], ["C", 0.4971, 0.8358, 0.5927], ["C", 0.4994, 0.3326, 0.5942], ["C", 0.6624, 0.6666, 0.5903], ["C", 0.8311, 0.0005, 0.5923], ["C", 0.6637, 0.1669, 0.592], ["C", 0.8297, 0.5009, 0.5923], ["C", 0.9962, 0.8354, 0.5929], ["C", 0.9953, 0.333, 0.5959], ["Si", 0.1656, 0.666, 0.5512], ["Si", 0.3329, 0.0005, 0.5504], ["Si", 0.1673, 0.1677, 0.5514], ["Si", 0.3327, 0.5003, 0.5504], ["Si", 0.4992, 0.8337, 0.5506], ["Si", 0.4999, 0.3326, 0.5512], ["Si", 0.6659, 0.6664, 0.5495], ["Si", 0.8331, 0.0004, 0.5506], ["Si", 0.6664, 0.1668, 0.5505], ["Si", 0.8326, 0.4997, 0.5508], ["Si", 0.9992, 0.8337, 0.5507], ["Si", 0.9989, 0.3331, 0.552], ["C", 0.1667, 0.5, 0.5369], ["C", 0.3333, 0.8333, 0.5369], ["C", 0.1667, 1.0, 0.5369], ["C", 0.3333, 0.3333, 0.5369], ["C", 0.5, 0.6667, 0.5369], ["C", 0.5, 0.1667, 0.5369], ["C", 0.6667, 0.5, 0.5369], ["C", 0.8333, 0.8333, 0.5369], ["C", 0.6667, 1.0, 0.5369], ["C", 0.8333, 0.3333, 0.5369], ["C", 0.0, 0.6667, 0.5369], ["C", 0.0, 0.1667, 0.5369], ["Si", 0.1667, 0.5, 0.4949], ["Si", 0.3333, 0.8333, 0.4949], ["Si", 0.1667, 1.0, 0.4949], ["Si", 0.3333, 0.3333, 0.4949], ["Si", 0.5, 0.6667, 0.4949], ["Si", 0.5, 0.1667, 0.4949], ["Si", 0.6667, 0.5, 0.4949], ["Si", 0.8333, 0.8333, 0.4949], ["Si", 0.6667, 1.0, 0.4949], ["Si", 0.8333, 0.3333, 0.4949], ["Si", 0.0, 0.6667, 0.4949], ["Si", 0.0, 0.1667, 0.4949], ["C", 0.1667, 0.6667, 0.481], ["C", 0.3333, 0.0, 0.481], ["C", 0.1667, 0.1667, 0.481], ["C", 0.3333, 0.5, 0.481], ["C", 0.5, 0.8333, 0.481], ["C", 0.5, 0.3333, 0.481], ["C", 0.6667, 0.6667, 0.481], ["C", 0.8333, 0.0, 0.481], ["C", 0.6667, 0.1667, 0.481], ["C", 0.8333, 0.5, 0.481], ["C", 0.0, 0.8333, 0.481], ["C", 0.0, 0.3333, 0.481], ["Si", 0.1667, 0.6667, 0.4392], ["Si", 0.3333, 0.0, 0.4392], ["Si", 0.1667, 0.1667, 0.4392], ["Si", 0.3333, 0.5, 0.4392], ["Si", 0.5, 0.8333, 0.4392], ["Si", 0.5, 0.3333, 0.4392], ["Si", 0.6667, 0.6667, 0.4392], ["Si", 0.8333, 0.0, 0.4392], ["Si", 0.6667, 0.1667, 0.4392], ["Si", 0.8333, 0.5, 0.4392], ["Si", 0.0, 0.8333, 0.4392], ["Si", 0.0, 0.3333, 0.4392], ["C", 1.0, 0.5, 0.4254], ["C", 0.1667, 0.8333, 0.4254], ["C", 0.0, 0.0, 0.4254], ["C", 0.1667, 0.3333, 0.4254], ["C", 0.3333, 0.6667, 0.4254], ["C", 0.3333, 0.1667, 0.4254], ["C", 0.5, 0.5, 0.4254], ["C", 0.6667, 0.8333, 0.4254], ["C", 0.5, 1.0, 0.4254], ["C", 0.6667, 0.3333, 0.4254], ["C", 0.8333, 0.6667, 0.4254], ["C", 0.8333, 0.1667, 0.4254], ["Si", 1.0, 0.5, 0.3835], ["Si", 0.1667, 0.8333, 0.3835], ["Si", 0.0, 0.0, 0.3835], ["Si", 0.1667, 0.3333, 0.3835], ["Si", 0.3333, 0.6667, 0.3835], ["Si", 0.3333, 0.1667, 0.3835], ["Si", 0.5, 0.5, 0.3835], ["Si", 0.6667, 0.8333, 0.3835], ["Si", 0.5, 1.0, 0.3835], ["Si", 0.6667, 0.3333, 0.3835], ["Si", 0.8333, 0.6667, 0.3835], ["Si", 0.8333, 0.1667, 0.3835], ["C", 0.1667, 0.6667, 0.3696], ["C", 0.3333, 0.0, 0.3696], ["C", 0.1667, 0.1667, 0.3696], ["C", 0.3333, 0.5, 0.3696], ["C", 0.5, 0.8333, 0.3696], ["C", 0.5, 0.3333, 0.3696], ["C", 0.6667, 0.6667, 0.3696], ["C", 0.8333, 0.0, 0.3696], ["C", 0.6667, 0.1667, 0.3696], ["C", 0.8333, 0.5, 0.3696], ["C", 0.0, 0.8333, 0.3696], ["C", 0.0, 0.3333, 0.3696], ["H", 0.1667, 0.6667, 0.3459], ["H", 0.3333, 0.0, 0.3459], ["H", 0.1667, 0.1667, 0.3459], ["H", 0.3333, 0.5, 0.3459], ["H", 0.5, 0.8333, 0.3459], ["H", 0.5, 0.3333, 0.3459], ["H", 0.6667, 0.6667, 0.3459], ["H", 0.8333, 0.0, 0.3459], ["H", 0.6667, 0.1667, 0.3459], ["H", 0.8333, 0.5, 0.3459], ["H", 0.0, 0.8333, 0.3459], ["H", 0.0, 0.3333, 0.3459], ["Si", 0.0005, 0.4999, 0.0], ["Si", 0.1666, 0.831, 0.9994], ["Si", 0.0126, 0.0035, 0.9977], ["Si", 0.1753, 0.3329, 0.9998], ["Si", 0.3331, 0.6615, 0.0], ["Si", 0.339, 0.1654, 0.9999], ["Si", 0.5026, 0.5015, 0.0012], ["Si", 0.6743, 0.8302, 0.9996], ["Si", 0.5008, 0.9983, 0.0004], ["Si", 0.6714, 0.3329, 0.001], ["Si", 0.8326, 0.6631, 0.0017], ["Si", 0.833, 0.1576, 0.998], ["C", 0.1684, 0.6653, 0.0134], ["C", 0.3343, 0.9977, 0.0142], ["C", 0.1726, 0.1667, 0.0139], ["C", 0.3356, 0.4988, 0.0151], ["C", 0.5039, 0.8311, 0.0123], ["C", 0.5037, 0.3336, 0.0135], ["C", 0.6689, 0.6653, 0.0149], ["C", 0.8407, 0.9974, 0.0131], ["C", 0.6698, 0.1651, 0.0136], ["C", 0.8357, 0.4991, 0.0153], ["C", 0.0, 0.8322, 0.0132], ["C", 0.0025, 0.3307, 0.0112], ["Si", 0.1669, 0.6665, 0.0553], ["Si", 0.3332, 0.9996, 0.0556], ["Si", 0.1674, 0.1663, 0.0555], ["Si", 0.3334, 0.4995, 0.0561], ["Si", 0.5007, 0.8329, 0.0551], ["Si", 0.5003, 0.3331, 0.0556], ["Si", 0.6671, 0.6668, 0.0562], ["Si", 0.8352, 0.9994, 0.055], ["Si", 0.6674, 0.1665, 0.0554], ["Si", 0.8337, 0.4999, 0.0563], ["Si", 0.9996, 0.8336, 0.0553], ["Si", 0.0003, 0.3325, 0.0546], ["C", 0.1667, 0.5, 0.0695], ["C", 0.3333, 0.8333, 0.0695], ["C", 0.1667, 1.0, 0.0695], ["C", 0.3333, 0.3333, 0.0695], ["C", 0.5, 0.6667, 0.0695], ["C", 0.5, 0.1667, 0.0695], ["C", 0.6667, 0.5, 0.0695], ["C", 0.8333, 0.8333, 0.0695], ["C", 0.6667, 1.0, 0.0695], ["C", 0.8333, 0.3333, 0.0695], ["C", 0.0, 0.6667, 0.0695], ["C", 0.0, 0.1667, 0.0695], ["Si", 0.1667, 0.5, 0.1114], ["Si", 0.3333, 0.8333, 0.1114], ["Si", 0.1667, 1.0, 0.1114], ["Si", 0.3333, 0.3333, 0.1114], ["Si", 0.5, 0.6667, 0.1114], ["Si", 0.5, 0.1667, 0.1114], ["Si", 0.6667, 0.5, 0.1114], ["Si", 0.8333, 0.8333, 0.1114], ["Si", 0.6667, 1.0, 0.1114], ["Si", 0.8333, 0.3333, 0.1114], ["Si", 0.0, 0.6667, 0.1114], ["Si", 0.0, 0.1667, 0.1114], ["C", 0.1667, 0.6667, 0.1254], ["C", 0.3333, 0.0, 0.1254], ["C", 0.1667, 0.1667, 0.1254], ["C", 0.3333, 0.5, 0.1254], ["C", 0.5, 0.8333, 0.1254], ["C", 0.5, 0.3333, 0.1254], ["C", 0.6667, 0.6667, 0.1254], ["C", 0.8333, 0.0, 0.1254], ["C", 0.6667, 0.1667, 0.1254], ["C", 0.8333, 0.5, 0.1254], ["C", 0.0, 0.8333, 0.1254], ["C", 0.0, 0.3333, 0.1254], ["Si", 0.1667, 0.6667, 0.1672], ["Si", 0.3333, 0.0, 0.1672], ["Si", 0.1667, 0.1667, 0.1672], ["Si", 0.3333, 0.5, 0.1672], ["Si", 0.5, 0.8333, 0.1672], ["Si", 0.5, 0.3333, 0.1672], ["Si", 0.6667, 0.6667, 0.1672], ["Si", 0.8333, 0.0, 0.1672], ["Si", 0.6667, 0.1667, 0.1672], ["Si", 0.8333, 0.5, 0.1672], ["Si", 0.0, 0.8333, 0.1672], ["Si", 0.0, 0.3333, 0.1672], ["C", 1.0, 0.5, 0.1809], ["C", 0.1667, 0.8333, 0.1809], ["C", 0.0, 0.0, 0.1809], ["C", 0.1667, 0.3333, 0.1809], ["C", 0.3333, 0.6667, 0.1809], ["C", 0.3333, 0.1667, 0.1809], ["C", 0.5, 0.5, 0.1809], ["C", 0.6667, 0.8333, 0.1809], ["C", 0.5, 1.0, 0.1809], ["C", 0.6667, 0.3333, 0.1809], ["C", 0.8333, 0.6667, 0.1809], ["C", 0.8333, 0.1667, 0.1809], ["Si", 1.0, 0.5, 0.2229], ["Si", 0.1667, 0.8333, 0.2229], ["Si", 0.0, 0.0, 0.2229], ["Si", 0.1667, 0.3333, 0.2229], ["Si", 0.3333, 0.6667, 0.2229], ["Si", 0.3333, 0.1667, 0.2229], ["Si", 0.5, 0.5, 0.2229], ["Si", 0.6667, 0.8333, 0.2229], ["Si", 0.5, 1.0, 0.2229], ["Si", 0.6667, 0.3333, 0.2229], ["Si", 0.8333, 0.6667, 0.2229], ["Si", 0.8333, 0.1667, 0.2229], ["C", 0.1667, 0.6667, 0.2368], ["C", 0.3333, 0.0, 0.2368], ["C", 0.1667, 0.1667, 0.2368], ["C", 0.3333, 0.5, 0.2368], ["C", 0.5, 0.8333, 0.2368], ["C", 0.5, 0.3333, 0.2368], ["C", 0.6667, 0.6667, 0.2368], ["C", 0.8333, 0.0, 0.2368], ["C", 0.6667, 0.1667, 0.2368], ["C", 0.8333, 0.5, 0.2368], ["C", 0.0, 0.8333, 0.2368], ["C", 0.0, 0.3333, 0.2368], ["H", 0.1667, 0.6667, 0.2605], ["H", 0.3333, 0.0, 0.2605], ["H", 0.1667, 0.1667, 0.2605], ["H", 0.3333, 0.5, 0.2605], ["H", 0.5, 0.8333, 0.2605], ["H", 0.5, 0.3333, 0.2605], ["H", 0.6667, 0.6667, 0.2605], ["H", 0.8333, 0.0, 0.2605], ["H", 0.6667, 0.1667, 0.2605], ["H", 0.8333, 0.5, 0.2605], ["H", 0.0, 0.8333, 0.2605], ["H", 0.0, 0.3333, 0.2605], ["Be", 0.9275, 0.0783, 0.7552], ["Si", 0.5022, 0.3463, 0.8604], ["O", 0.6082, 0.8126, 0.8706], ["Be", 0.32, 0.8873, 0.8395], ["Be", 0.2764, 0.1176, 0.9007], ["Be", 0.026, 0.3686, 0.7043], ["O", 0.274, 0.1557, 0.7611], ["Be", 0.5126, 0.5218, 0.7512], ["Be", 0.3472, 0.4951, 0.9518], ["O", 0.65, 0.6747, 0.6874], ["Be", 0.8005, 0.4479, 0.8457], ["Be", 0.333, 0.6698, 0.9307], ["O", 0.4389, 0.6457, 0.824], ["O", 0.7194, 0.3155, 0.7328], ["Be", 0.1188, 0.8612, 0.672], ["O", 0.7964, 0.7702, 0.7304], ["Be", 0.74, 0.041, 0.6727], ["O", 0.9586, 0.1862, 0.8213], ["Be", 0.4918, 0.9514, 0.9296], ["O", 0.1536, 0.8326, 0.9643], ["Be", 0.7206, 0.5301, 0.8995], ["O", 0.8117, 0.9656, 0.6892], ["Be", 0.7128, 0.6033, 0.7099], ["Be", 0.2764, 0.6146, 0.8251], ["O", 0.9993, 0.024, 0.6425], ["Be", 0.9753, 0.31, 0.7563], ["Be", 0.2988, 0.5314, 0.6602], ["O", 0.331, 0.9271, 0.8712], ["O", 0.4905, 0.8648, 0.7749], ["O", 0.6848, 0.6744, 0.8249], ["O", 0.6879, 0.3503, 0.9643], ["Be", 0.075, 0.6138, 0.8163], ["Be", 0.9784, 0.1726, 0.8571], ["O", 0.1886, 0.9609, 0.9136], ["O", 0.4121, 0.1921, 0.8774], ["Be", 0.6907, 0.8091, 0.7086], ["O", 0.5556, 0.2148, 0.7777], ["O", 0.9068, 0.5894, 0.8277], ["Be", 0.2557, 0.8848, 0.7202], ["Be", 0.1424, 0.3314, 0.8264], ["Si", 0.2379, 0.2918, 0.7718], ["Be", 0.2755, 0.8826, 0.903], ["O", 0.6623, 0.813, 0.6405], ["Be", 0.5514, 0.6342, 0.805], ["O", 0.8597, 0.1602, 0.7325], ["O", 0.5933, 0.4822, 0.7303], ["Be", 0.6541, 0.6472, 0.9483], ["O", 0.8157, 0.121, 0.9632], ["O", 0.3334, 0.6625, 0.6423], ["Be", 0.9546, 0.8696, 0.7183], ["O", 0.76, 0.5, 0.6925], ["O", 0.2697, 0.9386, 0.6883], ["O", 0.4887, 0.0204, 0.6421], ["O", 0.0108, 0.0319, 0.7296], ["Be", 0.3792, 0.6892, 0.7129], ["O", 0.067, 0.2276, 0.7652], ["Be", 0.5304, 0.9658, 0.8028], ["Be", 0.1159, 0.5945, 0.7449], ["O", 0.2139, 0.3369, 0.9639], ["Be", 0.5799, 0.7155, 0.8453], ["O", 0.6471, 0.1015, 0.6905], ["Be", 0.8219, 0.6622, 0.816], ["Be", 0.6409, 0.1573, 0.6548], ["O", 0.5053, 0.5256, 0.9651], ["Be", 0.6201, 0.3687, 0.713], ["O", 0.0601, 0.0267, 0.9613], ["O", 0.3414, 0.4218, 0.7474], ["O", 0.962, 0.6053, 0.7332], ["O", 0.9728, 0.5169, 0.6441], ["Be", 0.1398, 0.0342, 0.7453], ["O", 0.3217, 0.5459, 0.695], ["O", 0.4264, 0.4374, 0.874], ["O", 0.4946, 0.0082, 0.9646], ["O", 0.9746, 0.5071, 0.9642], ["Si", 0.0001, 0.713, 0.7614], ["O", 0.6171, 0.0758, 0.8699], ["Be", 0.3214, 0.415, 0.7114], ["O", 0.6458, 0.9594, 0.9191], ["Be", 0.5561, 0.7872, 0.7587], ["O", 0.4096, 0.0134, 0.7366], ["O", 0.2774, 0.743, 0.73], ["O", 0.1784, 0.8593, 0.641], ["O", 0.3471, 0.8077, 0.9202], ["Be", 0.3844, 0.232, 0.6766], ["O", 0.986, 0.855, 0.6856], ["O", 0.5099, 0.5195, 0.6411], ["O", 0.8329, 0.5113, 0.9158], ["O", 0.2014, 0.3705, 0.6439], ["Be", 0.49, 0.1787, 0.8104], ["O", 0.4972, 0.2288, 0.6969], ["O", 0.6876, 0.3189, 0.6439], ["O", 0.504, 0.3096, 0.8262], ["O", 0.0389, 0.2425, 0.6904], ["Be", 0.9278, 0.3274, 0.8135], ["O", 0.2954, 0.2917, 0.6899], ["Be", 0.8365, 0.4399, 0.6653], ["O", 0.3214, 0.6283, 0.9646], ["O", 0.3595, 0.547, 0.9181], ["Be", 0.7081, 0.1478, 0.8418], ["O", 0.0793, 0.442, 0.7353], ["Be", 0.7842, 0.7914, 0.7666], ["Be", 0.1269, 0.933, 0.9452], ["Be", 0.1636, 0.2677, 0.6712], ["Be", 0.7182, 0.2845, 0.7673], ["Si", 0.6546, 0.6641, 0.6526], ["Be", 0.2519, 0.3285, 0.8856], ["Be", 0.4702, 0.0742, 0.8821], ["Si", 0.6834, 0.9748, 0.8836], ["Be", 0.3321, 0.9897, 0.6546], ["Be", 0.8527, 0.4658, 0.7154], ["O", 0.2326, 0.2266, 0.9125], ["O", 0.1069, 0.8719, 0.7423], ["Be", 0.7344, 0.9761, 0.9473], ["Be", 0.4497, 0.1135, 0.948], ["O", 0.3386, 0.1497, 0.6451], ["O", 0.7743, 0.1258, 0.6432], ["O", 0.23, 0.7283, 0.829], ["O", 0.6783, 0.4474, 0.8684], ["Be", 0.7754, 0.2254, 0.7134], ["O", 0.1087, 0.4689, 0.8187], ["O", 0.7997, 0.6656, 0.6406], ["Be", 0.4854, 0.5491, 0.9012], ["O", 0.3477, 0.1652, 0.963], ["Be", 0.8257, 0.0516, 0.8051], ["O", 0.8901, 0.3697, 0.693], ["O", 0.0972, 0.6598, 0.7784], ["O", 0.8037, 0.6327, 0.9645], ["O", 0.6379, 0.5993, 0.9143], ["O", 0.8261, 0.9547, 0.777], ["Si", 0.8288, 0.4966, 0.9503], ["O", 0.8675, 0.3149, 0.7798], ["Be", 0.9225, 0.9368, 0.6692], ["O", 0.5419, 0.7853, 0.7239], ["O", 0.2671, 0.3397, 0.8049], ["O", 0.8807, 0.7273, 0.7814], ["O", 0.4774, 0.0831, 0.917], ["Be", 0.42, 0.1388, 0.7588], ["Be", 0.4026, 0.8722, 0.7502], ["Be", 0.9392, 0.1092, 0.709], ["O", 0.1392, 0.2906, 0.861], ["Be", 0.508, 0.0981, 0.7066], ["O", 0.806, 0.3117, 0.8371], ["O", 0.6904, 0.8202, 0.9627], ["O", 0.4236, 0.0118, 0.8159], ["Be", 0.1996, 0.1979, 0.9465], ["O", 0.6829, 0.0366, 0.8158], ["O", 0.5873, 0.6657, 0.7708], ["O", 0.8529, 0.0668, 0.8755]]}, "definitions": "The barrier for holes is the channel's valence edge less the insulator's, and that for electrons is the insulator's conduction edge less the channel's. By our own rule, the glass's valence edge passes over one filled level for every 20 anions, which in oxides usually puts it 0.2 to 0.7 eV under the highest, and with nitrogen can put it further. Its conduction edge passes over up to as many empty levels that are spread over fewer than ten atoms.", "run_times": ["r²SCAN and HSE06 on the channel's crystal (8 atoms): 8 s on 16 vCPUs (Intel Xeon).", "melt, quench and vibrations of the glass with PET-MAD, 6 runs (145 atoms): 2,583 to 5,007 s each on 4 vCPUs (AMD EPYC).", "r²SCAN relaxation of the glass in the DFT code, 6 runs (145 atoms): 66 to 202 s each on 16 vCPUs (AMD EPYC).", "levels of the glass in the DFT code, once with HSE06 and twice with dielectric-dependent PBE0, 6 runs (145 atoms): 202 to 421 s each on 16 vCPUs (AMD EPYC, Intel Xeon).", "melt and quench of the insulator on the channel with PET-MAD, 10 runs (316 atoms): 1,033 to 3,113 s each on 16 vCPUs (AMD EPYC, Intel Xeon).", "r²SCAN relaxation of the stack in the DFT code, 10 runs (412 atoms): 125 to 394 s each on 16 vCPUs (AMD EPYC, Intel Xeon)."]}